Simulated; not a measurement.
{"formula": "CaMg2Ag2Sn2", "space_group": "R-3m", "property": "surface energy and work function", "of": {"face": "(0 0 0 1)", "termination": "half a plane of Ca, with Sn at 1.93 Å beneath it as cut"}, "method": {"name": "r²SCAN on a slab", "program": "dft", "known_error": "In our r²SCAN tests, work functions were 0.2 eV too low on average and up to 0.7 (37 faces of 16 crystals), and five elements' mean surface energies within 21% of measurement; compounds' are untested."}, "notes": ["The surface stress is rough: in our test on one face of a metal, it went from 0.8 to 1.9 N/m with the mesh and the thickness.", "The cut leaves half of one plane on each side, and a face that ends in a whole plane can have very different values.", "The cut breaks 15.7 Ca–Ag (3.80 Å), 15.7 Ca–Sn (3.33 Å) and 5.2 Ca–Mg (3.48 Å) bonds per nm², for the two new faces together.", "The slab is bare and stoichiometric. A learned potential (PET-OMat) chose its cut and starting positions, from which r²SCAN relaxed it. A reconstruction may have been missed, and no other thickness was tried.", "The values leave out spin–orbit coupling."], "structure": {"cell": {"a": 4.696, "c": 25.384}, "sites": [["Ca", "3a", 0, 0, 0], ["Mg", "6c", 0, 0, 0.1373], ["Ag", "6c", 0, 0, 0.4379], ["Sn", "6c", 0, 0, 0.2572]], "relaxed_in": "r²SCAN", "starting_structure": "a calculated one from the Alexandria database", "slab": {"atoms": 28, "thickness_A": 16.9, "surface_cell": {"a": 4.7, "b": 8.13, "gamma": 90.0}}}, "values": {"surface_energy_J_per_m2": 0.74, "work_function_eV": 2.07, "tensile_surface_stress_averaged_over_directions_N_per_m": -0.2, "outer_atoms_move_out_from_slab_middle_A": {"Ca": -0.49}}, "ground_state": {"method": "r²SCAN", "program": "dft", "energy_above_hull_meV_per_atom": 15, "magnetic_order": "none"}, "notes_on_the_results": {"notes": ["Another cut of this face gives 0.86 J/m², as the mean of its two sides."]}, "run_times": {"this_property": ["The learned potential PET-OMat, first guess at the structure, which DFT may not use (7 atoms): 8 s on 4 vCPUs (AMD EPYC).", "The learned potential PET-OMat, screening and relaxations of candidate slabs, 3 runs (at most 112 atoms): from 71 s (1 face) to 8.2 min (14 faces) on 16 vCPUs, summing to 11 min.", "r²SCAN relaxation in a fixed cell, 6 runs (cell with vacuum): from 18 s (14 atoms, 64 k-points, 5 steps) to 3.2 min (56 atoms, 20 k-points, 6 steps) on 16 vCPUs, summing to 12 min.", "r²SCAN single point, 2 runs: 43 s (14 atoms, 144 k-points, cell with vacuum) and 46 s (7 atoms, 1,152 k-points) on 4 vCPUs (Intel Xeon).", "r²SCAN single point, 10 runs: from 39 s (7 atoms, 1,428 k-points) to 3.9 min (56 atoms, 42 k-points, cell with vacuum) on 16 vCPUs, summing to 19 min.", "Together these used 11 vCPU-hours.", "These runs were for 6 cuts of its faces together."]}}